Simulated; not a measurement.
{"formula": "Cd2CP2O6Cl2·5H2O", "space_group": "P-1", "property": "band gap", "method": {"name": "HSE06, without phonons or spin–orbit coupling, but for the values that name the coupling", "program": "dft", "known_error": "In our tests on crystals other than halides to which it gave 4 to 6 eV, HSE06 missed 14 measured band gaps by 0.4 eV on average, nearly always too narrow, and 28 edges of absorption by as much, either way."}, "notes": ["Coordinates of k are in the reciprocal axes of the conventional cell."], "structure": {"cell": {"a": 5.639, "b": 9.442, "c": 12.225, "alpha": 77.09, "beta": 82.26, "gamma": 74.2}, "sites": [["Cd", "2i", 0.1321, 0.079, 0.2514], ["Cd", "2i", 0.2594, 0.3931, 0.9234], ["H", "2i", 0.0642, 0.8267, 0.963], ["H", "2i", 0.1267, 0.175, 0.6141], ["H", "2i", 0.2469, 0.7428, 0.8771], ["H", "2i", 0.2065, 0.279, 0.5023], ["H", "2i", 0.2229, 0.8541, 0.5644], ["H", "2i", 0.2656, 0.0493, 0.4639], ["H", "2i", 0.3798, 0.7954, 0.6703], ["H", "2i", 0.3912, 0.9376, 0.8793], ["H", "2i", 0.4565, 0.91, 0.4242], ["H", "2i", 0.5179, 0.0621, 0.8942], ["C", "2i", 0.159, 0.5574, 0.265], ["P", "2i", 0.1351, 0.7515, 0.1807], ["P", "2i", 0.3021, 0.401, 0.1889], ["O", "2i", 0.0463, 0.232, 0.9063], ["O", "2i", 0.0395, 0.8547, 0.2644], ["O", "2i", 0.1432, 0.8434, 0.8852], ["O", "2i", 0.1216, 0.421, 0.0998], ["O", "2i", 0.2133, 0.8154, 0.6454], ["O", "2i", 0.2402, 0.1771, 0.5443], ["O", "2i", 0.2802, 0.9641, 0.4265], ["O", "2i", 0.3218, 0.2561, 0.2751], ["O", "2i", 0.3917, 0.759, 0.1272], ["O", "2i", 0.4463, 0.5789, 0.8639], ["O", "2i", 0.4498, 0.0411, 0.1166], ["Cl", "2i", 0.1509, 0.4579, 0.6873], ["Cl", "2i", 0.3171, 0.5311, 0.3886]], "relaxed_in": "r²SCAN+rVV10", "starting_structure": "a measured one from the Crystallography Open Database"}, "values": {"band_gap_eV": 5.64, "gap_type": "indirect", "valence_top_at": "zone-boundary point k = (0.5, 0.5, 0.5)", "conduction_bottom_at": "Γ", "least_direct_gap_eV": 5.81, "least_direct_gap_at": "Γ", "band_gap_with_spin_orbit_eV": 5.64}, "ground_state": {"method": "r²SCAN+rVV10", "program": "dft", "energy_above_hull_meV_per_atom": 144, "band_gap_eV": 4.49, "magnetic_order": "none"}, "notes_on_the_results": {"notes": ["Spin–orbit coupling doesn't change the gap in r²SCAN on this structure, and so is taken not to change HSE06's."]}, "run_times": {"this_property": ["HSE06 single point with band energies (56 atoms, 12 k-points, bands at 6 k-points): 38 s on 32 vCPUs (AMD EPYC).", "r²SCAN single point, 2 runs (56 atoms): 10 s (20 k-points) and 28 s (80 k-points) on 16 vCPUs (AMD EPYC).", "r²SCAN single point with band energies, 2 runs (56 atoms, 20 k-points): 21 s (bands at 37 k-points) and 41 s (bands at 92 k-points) on 16 vCPUs (AMD EPYC).", "r²SCAN+SOC single point with band energies (56 atoms, 20 k-points, with a search for the band edges over many further k-points): 41 s on 16 vCPUs (AMD EPYC).", "Together these used 58 vCPU-minutes.", "Of these, the runs added for a study of the band edges with spin–orbit coupling (methods run: r²SCAN, r²SCAN+SOC) used 38 vCPU-minutes.", "A calculation may also rest on runs that weren't added for it."]}}